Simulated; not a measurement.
{"material": "amorphous Ti₆₉Nb₁₇Ge₁₄ oxide", "family": "optical oxide films and glasses", "design": {"base": "Ti", "second": "Ge", "second_percent": 14, "third": "Nb", "third_percent": 17, "fourth": null, "fourth_percent": 0}, "nominal_atomic_percent": {"Ge": 4.54, "Nb": 5.51, "O": 67.59, "Ti": 22.37}, "method": "One cell of this glass, which learned potentials quenched from the melt and DFT then relaxed. One cell's values scatter about the glass's. Springs kept the hot anions from pairing. So fast a quench leaves more disorder than a real glass has, and the composition may really crystallise or unmix. VASP then calculated the cells in r²SCAN+rVV10 at one k-point, without spin. A cell counts as relaxed if no force is over 0.15 eV/Å. A learned potential proposes how the ions follow a strain or a field, and directions in which it slides are pinned. That can leave one cell's modulus a fifth too high. The moduli are Voigt's averages, an upper bound. Neighbours are counted within 1.32 times the cation's usual distance to its three nearest anions, and their means are over the cations. The mean bond length averages each kind of bond's median. The formation energy is from the elements' crystals and molecules, whose runs had their own cutoff and k-meshes, with no correction. The electrons' responses are plain r²SCAN's. The spectrum is of independent electrons on a finer mesh, with the empty bands raised by HSE06's shift. Tauc's line is fitted where α is 30,000 to 200,000 per cm, and no gap is given where it ends well below the cells' lowest transitions. The index is at 633 nm, from ε∞ in a finite field, with that spectrum's dispersion.", "check_against_measurements": {"summary": "Against measurements on dense films and bulk glasses of oxides and oxynitrides, this method's mean error, and its root-mean-square error in a change, were: density 1% low and 5% (45 cases); Young's modulus 18% low and 21% (29 cases); index 1% high and 3% (34 cases); dielectric constant κ 3% low and 37% (76 cases); Tauc gap 13% low and 23% (31 cases, and 1 with no value). Over amorphous materials of all sorts, they were 1% high and 2% for 50 bond lengths, and 1% high and 13% for 53 coordination numbers. No formation energy or thermal conductivity was compared.", "properties": {"density": {"bar": "met", "least_change_taken_as_resolved": "12%"}, "Young's modulus": {"bar": "missed, with an error in a change of 21% (23% among films), against a bar of 11% and 64% for predicting no change", "least_change_taken_as_resolved": "26%"}, "refractive index": {"bar": "missed, with an error in a change of 4.1% among films, against a bar of 3.5% and 19% for predicting no change", "least_change_taken_as_resolved": "7%"}, "dielectric constant κ": {"bar": "missed, with an error in a change of 37% (45% among films), against a bar of 15% and 90% for predicting no change", "least_change_taken_as_resolved": "57%"}, "Tauc gap": {"bar": "missed, with an error in a change of 23%, against a bar of 9% and 39% for predicting no change", "least_change_taken_as_resolved": "26%"}, "mean bond length": {"bar": "missed, with an error in a change of 2.7% among films, against a bar of 2% and 22% for predicting no change", "least_change_taken_as_resolved": "4%"}, "mean coordination number": {"bar": "missed, with an error in a change of 13% (15% among films), against a bar of 10% and 69% for predicting no change", "least_change_taken_as_resolved": "17%"}}}, "atoms_in_the_cell": {"Ge": 4, "Nb": 6, "O": 67, "Ti": 22}, "density_g_per_cm3": 4.214, "youngs_modulus_gpa": 103.026, "mean_coordination": 5.438, "mean_bond_length_angstrom": 1.925, "formation_energy_ev_per_atom": -3.004, "static_dielectric_constant": 24.812, "refractive_index": 2.322, "tauc_gap_ev": 4.05, "bulk_modulus_gpa": 85.457, "shear_modulus_gpa": 39.654, "electronic_dielectric_constant": 5.087, "hse06_gap_between_levels_at_gamma_ev": 3.957, "failures": [], "structure_from_the_learned_potential": {"cubic_cell_side_angstrom": 10.516, "positions_angstrom": {"Ge": [[4.122, 9.052, 1.787], [6.374, 7.426, 0.493], [9.128, 7.211, 2.593], [1.57, 5.862, 2.845]], "Nb": [[1.097, 4.598, 10.007], [10.207, 10.267, 4.297], [4.831, 4.811, 7.927], [10.094, 9.974, 7.557], [2.622, 7.674, 6.993], [4.786, 1.571, 8.517]], "O": [[10.091, 8.75, 5.795], [3.0, 6.309, 3.701], [6.491, 5.6, 7.853], [5.498, 1.973, 3.115], [3.896, 9.005, 3.52], [1.964, 5.92, 1.099], [6.906, 1.807, 5.156], [7.275, 1.069, 1.707], [0.262, 6.884, 3.434], [8.482, 0.597, 3.56], [8.989, 0.244, 6.106], [1.536, 9.229, 7.639], [5.126, 3.379, 9.278], [0.406, 10.423, 2.415], [6.861, 3.492, 1.277], [4.675, 7.427, 1.091], [3.09, 1.777, 7.74], [8.309, 3.144, 6.915], [3.682, 0.327, 1.909], [3.907, 3.854, 4.561], [8.916, 3.249, 3.469], [6.601, 8.191, 6.573], [8.445, 6.8, 4.354], [2.365, 4.046, 8.618], [9.652, 1.629, 0.322], [6.472, 9.484, 3.958], [8.488, 5.525, 2.259], [5.069, 3.306, 6.804], [8.492, 0.568, 8.483], [10.035, 4.517, 0.478], [6.517, 4.21, 4.174], [1.723, 0.66, 0.124], [10.476, 3.941, 8.429], [1.222, 6.769, 6.171], [5.562, 6.757, 4.402], [1.772, 3.312, 0.626], [3.924, 0.012, 9.322], [8.708, 6.112, 9.488], [6.542, 8.055, 9.413], [7.412, 7.838, 1.841], [6.545, 5.688, 0.285], [10.513, 1.555, 4.614], [4.162, 5.581, 9.81], [0.321, 9.363, 9.708], [1.126, 4.216, 3.133], [9.95, 7.508, 0.999], [1.389, 3.327, 5.948], [4.196, 2.506, 0.849], [1.098, 6.556, 9.408], [3.846, 8.592, 6.022], [5.746, 9.704, 1.341], [3.221, 7.957, 8.907], [0.469, 1.09, 7.781], [6.122, 1.206, 10.07], [9.049, 8.433, 8.306], [1.573, 10.016, 4.711], [9.104, 8.91, 3.183], [4.041, 1.024, 5.164], [9.807, 4.834, 5.126], [2.677, 8.723, 0.698], [8.007, 3.571, 9.474], [6.036, 0.862, 7.389], [2.239, 1.81, 3.169], [8.591, 9.912, 0.51], [8.857, 6.229, 6.983], [4.529, 4.888, 2.016], [3.724, 6.048, 7.074]], "Ti": [[1.49, 2.717, 7.59], [9.935, 6.784, 5.588], [8.751, 4.475, 8.06], [8.2, 4.667, 0.435], [10.021, 7.484, 9.769], [8.166, 4.909, 4.023], [2.339, 9.698, 9.501], [7.453, 2.13, 3.349], [10.454, 0.043, 0.713], [3.112, 6.906, 10.446], [2.504, 1.853, 1.392], [5.302, 4.187, 0.597], [2.991, 0.255, 3.923], [5.414, 1.168, 1.374], [7.512, 9.755, 2.499], [5.042, 2.523, 4.967], [7.742, 1.425, 6.787], [0.283, 3.361, 4.464], [8.047, 0.963, 10.252], [7.43, 7.392, 7.905], [5.481, 8.39, 5.023], [4.553, 5.322, 3.76]]}}, "structure_relaxed_by_dft": {"cubic_cell_side_angstrom": 10.542, "positions_angstrom": {"Ge": [[4.151, 9.081, 1.783], [6.396, 7.444, 0.49], [9.138, 7.225, 2.596], [1.58, 5.875, 2.89]], "Nb": [[1.077, 4.597, 10.121], [10.243, 10.3, 4.285], [4.88, 4.835, 7.94], [10.12, 9.978, 7.561], [2.61, 7.662, 6.999], [4.796, 1.575, 8.522]], "O": [[10.098, 8.775, 5.794], [3.017, 6.331, 3.739], [6.518, 5.666, 7.864], [5.542, 1.965, 3.114], [3.935, 9.021, 3.526], [1.949, 5.932, 1.136], [6.952, 1.836, 5.157], [7.313, 1.066, 1.689], [0.247, 6.887, 3.464], [8.506, 0.593, 3.567], [9.074, 0.284, 6.108], [1.525, 9.224, 7.642], [5.108, 3.392, 9.281], [0.403, 10.498, 2.389], [6.829, 3.482, 1.233], [4.693, 7.453, 1.086], [3.138, 1.845, 7.683], [8.392, 3.138, 6.915], [3.718, 0.323, 1.902], [3.918, 3.839, 4.556], [8.915, 3.269, 3.478], [6.642, 8.235, 6.583], [8.443, 6.826, 4.355], [2.312, 3.949, 8.797], [9.654, 1.622, 0.256], [6.504, 9.494, 3.971], [8.494, 5.534, 2.25], [5.149, 3.38, 6.786], [8.514, 0.557, 8.473], [10.002, 4.444, 0.49], [6.504, 4.244, 4.162], [1.732, 0.667, 0.105], [10.486, 3.973, 8.48], [1.207, 6.779, 6.168], [5.572, 6.777, 4.439], [1.725, 3.33, 0.782], [3.9, 0.031, 9.3], [8.746, 6.143, 9.526], [6.575, 8.092, 9.437], [7.437, 7.864, 1.846], [6.545, 5.703, 0.279], [0.03, 1.572, 4.565], [4.157, 5.589, 9.856], [0.343, 9.374, 9.744], [1.13, 4.232, 3.223], [9.988, 7.504, 1.013], [1.332, 3.373, 6.031], [4.19, 2.509, 0.848], [1.112, 6.55, 9.469], [3.853, 8.574, 6.038], [5.789, 9.74, 1.346], [3.193, 7.958, 8.924], [0.503, 1.072, 7.846], [6.129, 1.207, 10.084], [9.102, 8.458, 8.324], [1.577, 10.039, 4.691], [9.149, 8.939, 3.165], [4.113, 1.005, 5.175], [9.77, 4.86, 5.154], [2.699, 8.745, 0.688], [7.978, 3.642, 9.436], [6.064, 0.898, 7.397], [2.314, 1.789, 3.209], [8.632, 9.91, 0.482], [8.892, 6.283, 7.012], [4.525, 4.891, 2.039], [3.678, 6.016, 7.145]], "Ti": [[1.474, 2.696, 7.647], [9.94, 6.82, 5.582], [8.806, 4.515, 8.046], [8.181, 4.651, 0.408], [10.056, 7.493, 9.81], [8.163, 4.931, 4.012], [2.331, 9.717, 9.513], [7.487, 2.124, 3.338], [10.484, 0.053, 0.687], [3.095, 6.931, 10.47], [2.501, 1.849, 1.413], [5.264, 4.216, 0.585], [3.039, 0.242, 3.941], [5.441, 1.185, 1.356], [7.526, 9.775, 2.513], [5.082, 2.529, 4.973], [7.791, 1.44, 6.792], [0.25, 3.385, 4.53], [8.06, 0.914, 10.26], [7.455, 7.431, 7.923], [5.495, 8.412, 5.043], [4.567, 5.327, 3.785]]}}, "run_times": ["melt and quench on the learned potential PET-MAD-S 1.6 (with VASP's single points, to correct its pressure), 6 runs (98 to 102 atoms): 7,779 to 10,566 s each on 4 vCPUs (AMD EPYC).", "r²SCAN+rVV10 relaxation in VASP, 6 runs (98 to 102 atoms): 965 to 2,760 s each on 16 vCPUs (AMD EPYC).", "r²SCAN response to a field in VASP, 4 runs (98 to 102 atoms): 1,740 to 2,277 s each on 16 vCPUs (AMD EPYC, Intel Xeon).", "r²SCAN+rVV10 force constants in VASP, 4 runs (98 to 102 atoms): 1,225 to 1,738 s each on 16 vCPUs (AMD EPYC).", "r²SCAN+rVV10 elastic constants in VASP, 6 runs (98 to 102 atoms): 1,862 to 3,244 s each on 16 vCPUs (AMD EPYC, Intel Xeon).", "HSE06 levels in VASP, 4 runs (98 to 102 atoms): 212 to 387 s each on 16 vCPUs (AMD EPYC, Intel Xeon).", "r²SCAN optical spectrum in VASP, 4 runs (98 to 102 atoms): 773 to 1,300 s each on 16 vCPUs (AMD EPYC, Intel Xeon)."]}